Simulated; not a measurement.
{"material": "amorphous SiO₂/largely crystalline HfO₂ with an oxide layer of 75% Be and 25% Y", "family": "dipole layers between amorphous silica and largely crystalline hafnia", "design": {"dopant": "Be", "codopant": "Y", "share": 25}, "added_cations_1e14_per_cm2": {"Be": 5.44, "Y": 1.81}, "method": "Learned potentials made this structure. NEP89 quenched the two films, and PET-MAD relaxed them, and then, with every mass set to 25 u, melted the middle of the stack at 5000 K, held it at 3200 K for 4.5 ps, cooled it to 1400 K in 9 ps and then to 100 K, and relaxed it. r²SCAN at 500 eV (PAW, Γ point, dipole correction) then relaxed it for up to 12 steps, towards 0.12 eV/Å. Atoms tagged 0 stayed where the potentials put them, and those tagged 2 moved as one body. The undoped stacks' and crystalline oxides' values were calculated beforehand in the DFT code, with the same PAW files. A threshold shift is the vacuum step of a blank, which is the same stack with a layer of HfO₂, less this stack's.", "check_against_measurements": "This method missed its check: for six elements, differences between mean shifts were 0.32 V off, where 0.25 was allowed and predicting no change gives 0.44. That supports a large change's direction, and not its size. The other quantities are unchecked. No measured shift was compared for Be. Measured with Y alone, in other stacks: −0.14 V for 0.1 nm of its oxide, and −0.22 V for 0.7 nm (Zheng et al., IEEE Transactions on Electron Devices, 2022).", "limits": "There is no silicon channel, gate metal or fixed charge, and the layer was put at the interface by hand. The potentials have no explicit long-range electrostatics. PET-MAD's energies favour large dipoles more than r²SCAN's do, so it probably exaggerates differences between layers. The slab's free faces can set its gap. The melt's height is fixed by an assumed volume for each oxide, which the added thickness mostly repeats.", "note": "This is one small glass. Its step scatters from glass to glass by 0.6 to 1.2 V, depending on the layer, so only the mean of many is a prediction. A state's shares are as the DFT code divides it among the atoms, and another division would give other shares.", "zero_of_the_shifts": "The blank only adds HfO₂ to HfO₂, which should shift nothing, yet its vacuum step lies 0.26 ± 0.05 V from that of the stack with no layer, for an unknown cause. So the zero of these shifts is unsure by about that much, and those from the blank were mostly more negative than the measured ones. This layer's mean shift is negative from the blank and positive from the stack with no layer, so the calculation doesn't show which way it moves a threshold.", "threshold_shift_of_all_cells_V": {"mean": -0.084, "standard_error": 0.073, "cells": 128, "mean_from_the_stack_with_no_layer": 0.18}, "r2SCAN": {"vacuum_step_hafnia_less_silica_eV": -1.55, "slab_gap_eV": 4.191, "highest_filled_state_shares": {"O": 0.94, "Si": 0.01, "Hf": 0.03, "Be": 0.03, "Y": 0.0}, "lowest_empty_state_shares": {"O": 0.39, "Si": 0.0, "Hf": 0.6, "Be": 0.0, "Y": 0.0}, "threshold_shift_V": -0.14, "largest_force_left_eV_per_angstrom": 0.149, "dopants": {"Be": {"effective_coordination_number": 3.54, "oxygen_bond_angstrom": 1.606, "share_of_its_oxygens_on_Si": 0.33, "share_of_its_oxygens_on_Hf": 0.78}, "Y": {"effective_coordination_number": 5.75, "oxygen_bond_angstrom": 2.315, "share_of_its_oxygens_on_Si": 0.46, "share_of_its_oxygens_on_Hf": 0.62}}, "Si_O_Si_bridges": 43, "oxygens_on_one_Si": 10, "O_O_bonds": 0}, "structure_from_the_learned_potentials": {"cell_angstrom": [10.5, 10.5, 27.0], "elements": "O O O O O O O O O Si O O Si Si O Si Si Si O O O O O O O Si O O O O O Si O O O O O O O O O O Si Si Si O Si O O O Si O O O Si Si O O Si Si Si O Si O Si Si O O Si O Si Si O Hf O O O O O O O Hf Hf O O O Hf Hf O Hf O O O Hf Hf O Hf O O O Hf O O O O O O Hf O O O O Hf O O Hf O Hf Hf O O O O Hf O Hf O O O O O Hf O Hf Hf O Hf Hf O Hf O Hf O O Be O O O Be O Be Be O Be O O Y Be O O Y", "tags": "10010001001010111010110111011000110111100011001000000010111011111011000022212112122111212112221111111212121121222111112212211211122222122122212211111111111111111", "positions_angstrom": [[3.018, 10.098, 9.407], [7.977, 2.748, 6.664], [0.426, 9.484, 7.246], [0.887, 0.933, 10.201], [2.584, 2.646, 5.536], [4.185, 0.449, 5.998], [9.515, 9.741, 5.06], [1.585, 5.728, 9.629], [2.039, 4.202, 7.563], [7.746, 1.691, 7.86], [10.139, 2.363, 12.172], [6.371, 1.012, 7.403], [2.268, 1.03, 9.314], [0.568, 9.525, 5.62], [7.41, 3.578, 13.135], [5.347, 5.189, 9.475], [1.964, 5.872, 11.185], [9.56, 9.828, 8.034], [5.243, 0.711, 9.783], [1.297, 8.131, 5.123], [8.492, 6.046, 10.004], [3.852, 2.609, 12.622], [8.597, 4.931, 5.423], [8.164, 8.112, 11.514], [7.429, 2.133, 9.427], [2.449, 10.014, 13.287], [0.085, 3.268, 6.035], [5.701, 1.85, 14.412], [5.995, 6.482, 10.279], [8.351, 9.051, 7.279], [9.152, 0.88, 7.864], [5.559, 10.349, 6.656], [1.955, 9.072, 14.558], [0.69, 6.362, 11.968], [2.138, 6.81, 7.298], [3.009, 2.303, 10.019], [9.663, 9.172, 9.499], [6.265, 1.504, 12.018], [2.46, 4.368, 11.696], [9.245, 4.48, 8.007], [2.243, 1.184, 7.689], [7.773, 6.522, 7.374], [7.422, 6.71, 11.02], [3.928, 8.132, 11.803], [9.147, 3.828, 6.498], [1.614, 5.299, 5.24], [3.577, 3.275, 11.175], [8.038, 7.598, 5.037], [1.598, 0.23, 5.287], [6.657, 4.666, 8.633], [1.607, 3.85, 6.044], [4.051, 5.562, 8.556], [10.165, 6.702, 6.403], [6.602, 9.758, 5.516], [6.624, 1.15, 10.486], [1.216, 6.734, 5.963], [1.435, 0.707, 12.906], [5.748, 5.37, 14.499], [4.604, 9.781, 9.375], [2.69, 1.112, 6.12], [7.106, 5.056, 13.715], [3.35, 6.713, 11.299], [8.81, 9.462, 10.828], [4.847, 8.75, 10.597], [0.302, 0.973, 11.747], [8.066, 5.465, 8.554], [4.868, 4.058, 10.55], [7.536, 10.314, 10.434], [8.619, 6.443, 6.001], [5.19, 9.317, 7.888], [2.451, 5.576, 8.311], [8.099, 9.102, 5.667], [5.718, 3.888, 20.146], [4.248, 7.389, 21.533], [2.953, 2.142, 21.908], [6.799, 3.874, 16.51], [5.395, 9.138, 21.959], [4.311, 5.574, 17.751], [3.915, 0.126, 13.69], [8.248, 3.89, 19.956], [7.017, 5.781, 18.286], [6.835, 5.638, 20.436], [1.584, 2.142, 20.433], [9.541, 3.506, 15.922], [9.768, 10.194, 11.892], [1.873, 5.632, 18.368], [1.585, 9.14, 20.431], [5.018, 9.187, 14.905], [0.146, 2.138, 21.96], [0.497, 9.268, 16.195], [7.381, 7.241, 16.112], [2.954, 9.143, 21.906], [2.952, 5.644, 21.907], [4.248, 0.388, 21.536], [8.411, 3.687, 17.689], [4.425, 0.118, 16.41], [0.129, 5.292, 15.847], [1.746, 2.23, 18.289], [0.025, 7.031, 14.514], [9.599, 1.868, 17.857], [5.659, 2.079, 16.442], [2.998, 7.39, 19.948], [2.243, 9.146, 18.181], [5.393, 5.638, 21.958], [2.603, 9.075, 11.993], [8.203, 5.641, 21.912], [4.279, 2.146, 18.029], [3.025, 0.54, 17.794], [0.468, 3.891, 20.146], [7.138, 9.084, 18.35], [0.469, 7.391, 20.146], [0.147, 9.14, 21.959], [9.499, 7.39, 21.538], [9.383, 9.609, 15.109], [0.486, 4.425, 13.923], [3.084, 3.903, 17.729], [2.319, 6.177, 14.118], [9.312, 3.154, 13.838], [4.247, 3.888, 21.536], [8.248, 0.39, 19.954], [9.669, 9.062, 17.713], [8.205, 2.142, 21.913], [8.25, 7.389, 19.954], [8.32, 7.401, 17.882], [9.467, 5.635, 17.484], [6.836, 2.14, 20.438], [1.737, 4.187, 16.219], [8.317, 1.416, 14.031], [1.244, 0.588, 16.587], [2.998, 0.39, 19.95], [5.72, 0.39, 20.146], [9.501, 0.389, 21.537], [0.47, 0.39, 20.142], [1.584, 5.642, 20.432], [2.989, 7.215, 17.772], [5.395, 2.139, 21.963], [6.836, 9.14, 20.436], [8.257, 0.277, 17.888], [5.722, 7.389, 20.145], [9.498, 3.889, 21.54], [8.204, 9.142, 21.911], [5.868, 5.835, 16.491], [2.996, 3.89, 19.952], [0.146, 5.64, 21.961], [1.712, 7.422, 14.762], [7.282, 0.656, 16.244], [4.16, 3.528, 15.957], [4.542, 7.657, 16.279], [0.789, 5.98, 13.421], [4.681, 8.097, 13.233], [6.93, 1.994, 13.407], [4.773, 1.469, 13.212], [8.51, 5.387, 14.468], [7.98, 0.098, 14.879], [7.204, 6.165, 12.517], [6.886, 9.432, 14.371], [8.426, 7.792, 14.124], [0.545, 1.733, 17.434], [1.472, 7.363, 16.397], [7.077, 2.076, 18.309], [2.882, 4.125, 14.224]]}, "structure_after_r2SCAN": {"cell_angstrom": [10.5, 10.5, 27.0], "elements": "O O O O O O O O O Si O O Si Si O Si Si Si O O O O O O O Si O O O O O Si O O O O O O O O O O Si Si Si O Si O O O Si O O O Si Si O O Si Si Si O Si O Si Si O O Si O Si Si O Hf O O O O O O O Hf Hf O O O Hf Hf O Hf O O O Hf Hf O Hf O O O Hf O O O O O O Hf O O O O Hf O O Hf O Hf Hf O O O O Hf O Hf O O O O O Hf O Hf Hf O Hf Hf O Hf O Hf O O Be O O O Be O Be Be O Be O O Y Be O O Y", "tags": "10010001001010111010110111011000110111100011001000000010111011111011000022212112122111212112221111111212121121222111112212211211122222122122212211111111111111111", "positions_angstrom": [[3.055, 10.099, 9.41], [7.977, 2.748, 6.664], [0.426, 9.484, 7.246], [0.955, 0.94, 10.233], [2.584, 2.646, 5.536], [4.185, 0.449, 5.998], [9.515, 9.741, 5.06], [1.588, 5.685, 9.64], [2.039, 4.202, 7.563], [7.746, 1.691, 7.86], [10.388, 2.368, 12.292], [6.371, 1.012, 7.403], [2.301, 1.026, 9.307], [0.568, 9.525, 5.62], [7.593, 3.462, 12.91], [5.357, 5.203, 9.466], [2.037, 5.805, 11.182], [9.56, 9.828, 8.034], [5.281, 0.694, 9.807], [1.297, 8.131, 5.123], [8.546, 6.067, 9.968], [4.042, 2.545, 12.544], [8.597, 4.931, 5.423], [8.239, 8.125, 11.48], [7.444, 2.143, 9.425], [2.702, 9.919, 13.194], [0.085, 3.268, 6.035], [5.855, 1.857, 14.351], [6.044, 6.491, 10.256], [8.351, 9.051, 7.279], [9.152, 0.88, 7.864], [5.559, 10.349, 6.656], [2.356, 8.934, 14.492], [0.841, 6.369, 12.04], [2.138, 6.81, 7.298], [3.081, 2.299, 9.961], [9.744, 9.168, 9.49], [6.398, 1.372, 12.019], [2.556, 4.313, 11.693], [9.245, 4.48, 8.007], [2.243, 1.184, 7.689], [7.773, 6.522, 7.374], [7.481, 6.746, 10.966], [4.053, 8.012, 11.7], [9.147, 3.828, 6.498], [1.614, 5.299, 5.24], [3.653, 3.236, 11.13], [8.038, 7.598, 5.037], [1.598, 0.23, 5.287], [6.657, 4.666, 8.633], [1.607, 3.85, 6.044], [4.051, 5.562, 8.556], [10.165, 6.702, 6.403], [6.602, 9.758, 5.516], [6.692, 1.106, 10.458], [1.216, 6.734, 5.963], [1.594, 0.545, 12.897], [5.85, 5.144, 14.287], [4.634, 9.781, 9.366], [2.69, 1.112, 6.12], [7.233, 4.908, 13.499], [3.457, 6.608, 11.193], [8.891, 9.479, 10.813], [4.934, 8.703, 10.52], [0.434, 0.953, 11.8], [8.066, 5.465, 8.554], [4.934, 4.058, 10.541], [7.613, 10.286, 10.33], [8.619, 6.443, 6.001], [5.19, 9.317, 7.888], [2.451, 5.576, 8.311], [8.099, 9.102, 5.667], [6.085, 3.657, 20.007], [4.615, 7.157, 21.394], [3.32, 1.91, 21.769], [7.342, 3.625, 16.282], [5.762, 8.907, 21.82], [4.707, 5.443, 17.886], [4.188, 0.011, 13.518], [8.615, 3.658, 19.817], [7.392, 5.457, 18.146], [7.202, 5.407, 20.297], [1.951, 1.91, 20.294], [10.078, 3.402, 15.958], [9.813, 10.24, 11.884], [2.168, 5.382, 18.126], [1.952, 8.909, 20.292], [5.251, 8.976, 14.775], [0.513, 1.907, 21.821], [0.673, 9.004, 15.908], [7.619, 6.978, 15.992], [3.321, 8.912, 21.766], [3.319, 5.413, 21.768], [4.615, 0.157, 21.397], [8.836, 3.523, 17.587], [4.682, -0.151, 16.242], [0.796, 5.17, 15.947], [2.074, 2.02, 18.128], [0.262, 7.049, 14.647], [9.924, 1.621, 17.733], [6.08, 1.909, 16.363], [3.365, 7.159, 19.809], [2.654, 8.921, 18.132], [5.76, 5.406, 21.819], [2.741, 8.955, 11.916], [8.57, 5.41, 21.773], [4.592, 1.911, 17.788], [3.3, 0.286, 17.613], [0.835, 3.66, 20.007], [7.465, 8.863, 18.223], [0.836, 7.159, 20.006], [0.514, 8.909, 21.82], [9.866, 7.158, 21.399], [9.582, 9.525, 14.911], [0.624, 4.508, 13.999], [3.502, 3.717, 17.658], [2.586, 6.047, 14.083], [9.521, 3.222, 13.91], [4.614, 3.656, 21.397], [8.615, 0.159, 19.815], [9.952, 8.8, 17.492], [8.572, 1.91, 21.774], [8.617, 7.158, 19.815], [8.617, 7.151, 17.716], [9.872, 5.507, 17.398], [7.203, 1.909, 20.299], [2.369, 3.896, 15.976], [8.484, 1.42, 14.049], [1.493, 0.291, 16.474], [3.365, 0.159, 19.811], [6.087, 0.159, 20.007], [9.868, 0.157, 21.398], [0.836, 0.159, 20.003], [1.95, 5.41, 20.293], [3.396, 7.04, 17.67], [5.762, 1.908, 21.824], [7.203, 8.908, 20.297], [8.584, 0.044, 17.744], [6.089, 7.158, 20.006], [9.865, 3.658, 21.401], [8.571, 8.911, 21.772], [6.134, 5.455, 16.437], [3.363, 3.659, 19.813], [0.512, 5.409, 21.822], [2.232, 7.339, 14.751], [7.524, 0.412, 16.145], [4.859, 3.741, 16.096], [4.815, 7.371, 16.13], [1.006, 5.948, 13.486], [4.848, 7.914, 13.099], [7.147, 1.956, 13.347], [5.013, 1.377, 13.081], [8.614, 5.199, 14.296], [8.213, -0.016, 14.728], [7.324, 6.144, 12.442], [7.101, 9.266, 14.242], [8.64, 7.585, 14.052], [0.865, 1.49, 17.28], [1.893, 7.193, 16.317], [7.416, 1.879, 18.178], [3.683, 4.186, 14.164]]}, "run_times": ["melt and quench of 2 cells with the learned potential PET-MAD, 64 runs (161 atoms): 2,073 to 7,025 s each on 4 vCPUs (AMD EPYC, Intel Xeon).", "r²SCAN relaxation, 128 runs (161 atoms): 112 to 794 s each on 16 vCPUs (AMD EPYC, Intel Xeon).", "HSE06 single point, 4 runs (161 atoms): 350 to 705 s each on 16 vCPUs (AMD EPYC, Intel Xeon)."]}